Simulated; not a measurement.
{"formula": "U2SnS6", "space_group": "C2/m", "property": "magnetic ordering temperature, exchange couplings and magnons", "method": {"name": "r²SCAN linear response, with a classical Monte Carlo", "program": "The DFT code and UppASD 6.0.2", "known_error": "Our tests had too few crystals with such spins to give its error."}, "notes": ["These values belong to the calculated collinear order, which may well not be the real one, and another order would have others.", "The spins are turned slightly, with all the electrons free to relax, and the energy is mapped on E = −Σ J e·e over pairs of unit vectors, so a positive J favours parallel spins.", "The response is on a k-mesh of 75 points, with 192 empty bands and a smearing of 0.05 eV.", "The Curie–Weiss temperature is much rougher than an ordering temperature, and can have the wrong sign where couplings compete.", "With the same couplings, quantum spins S would have mean-field and Curie–Weiss temperatures (S + 1)/S times as large as these classical ones.", "The remaining notes are on the crystal's structure and ground state.", "A partly filled 5f shell has several states in r²SCAN, and a calculation can end in one that is up to 0.1 eV per atom above the lowest, with another gap and another ranking of the magnetic orders.", "The ground state's moments on uranium are the spins alone, without the orbital moments that spin–orbit coupling brings. The real moments on uranium, and their order, may be quite different, or they may vanish.", "r²SCAN puts the filled 5f levels of uranium too high and the empty ones too low, so the real gap may be much wider than r²SCAN's.", "With spin–orbit coupling a gap in r²SCAN+rVV10 is usually too narrow, so it needn't be nearer the real one than the gap without.", "r²SCAN+rVV10 can choose the wrong magnetic order, or give one to a crystal that really has none."], "caution": "Some of these results are doubtful; see the notes after them.", "values": {"neel_temperature_K": null}, "structure": {"cell": {"a": 6.991, "b": 11.689, "c": 7.188, "beta": 116.85}, "sites": [["U", "4g", 0, 0.1696, 0], ["Sn", "2c", 0, 0, 0.5], ["S", "4i", 0.2156, 0, 0.2473], ["S", "8j", 0.2148, 0.176, 0.7827]], "relaxed_in": "r²SCAN+rVV10", "starting_structure": "a calculated one from the Alexandria database"}, "ground_state": {"method": "r²SCAN+rVV10", "program": "dft", "energy_above_hull_meV_per_atom": 152, "magnetic_order": "antiferromagnetic", "kind_of_order_is_decided_in_this_method": false}, "notes_on_the_results": {"notes": ["Because of the f moments of U, none of the figures below is given as a value.", "In this calculation it is an insulator. Its spins are U 1.08 μB, with what they induce around them. Spin–orbit coupling is left out, and the functional describes the f moments of U badly, so what follows may be far from the truth.", "The chief couplings in meV, each with the first atom's number of such neighbours and how their spins lie: U–U −7.48 (2 at 3.97 Å, opposed), −1.42 (1 at 3.97 Å, opposed), −0.35 (2 at 7.19 Å, opposed), −0.65 (1 at 7.72 Å, opposed), −0.37 (4 at 8.68 Å, opposed). They are chosen by strength, number and nearness, and the strongest left out is U–U −0.73 (2 at 10.71 Å, parallel).", "All of one atom's couplings add up to: U +17.9 meV. In such a sum each counts as positive where it favours this order. The model fades them out between 7 and 14 Å, and each sum is of the faded ones, though the chief couplings are given whole. In the model, parallel spins lie 19 meV per spin above this order, with the structure held.", "In the model this order is stable against every small turn, so no spiral, canting or other order lies lower.", "In a classical Monte Carlo (UppASD) it orders at 35 K, against 69 K in mean field. The Curie–Weiss temperature is −79 K for these classical spins.", "Magnons, by UppASD's linear spin-wave theory without anisotropy: their band is 34 meV wide, and long waves travel at 16 km/s in the fastest direction and 7.9 in the slowest.", "In our tests this response put near neighbours' couplings up to about 4 meV too far in favour of the order that it started from. With couplings as weak as these, that can decide whether the order is stable, and raise its temperature and its magnons' energies and speeds.", "The remaining notes are on the crystal's structure and ground state.", "Its orders lie further apart than couplings of spins could put them, mostly by their fillings of the 5f orbitals, so the order is in doubt."]}, "run_times": {"this_property": ["r²SCAN single point (18 atoms, 32 k-points, spin-polarised, light settings): 6 s on 16 vCPUs (Intel Xeon).", "r²SCAN single point with exchange couplings (18 atoms, 75 k-points, spin-polarised): 16 min on 16 vCPUs (Intel Xeon).", "UppASD, classical Heisenberg Monte Carlo temperature scan with the model's ground state and spin waves (4 spins and 180 couplings per cell, supercells of some thousands of spins): 26 s on 16 vCPUs (AMD EPYC).", "Together these used 4.5 vCPU-hours."]}}